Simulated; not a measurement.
{"material": "amorphous SiO₂/largely crystalline HfO₂ with an oxide layer of 50% Mo and 50% Pr", "family": "dipole layers between amorphous silica and largely crystalline hafnia", "design": {"dopant": "Pr", "codopant": "Mo", "share": 50}, "added_cations_1e14_per_cm2": {"Mo": 3.63, "Pr": 3.63}, "method": "Learned potentials made this structure. NEP89 quenched the two films, and PET-MAD relaxed them, and then, with every mass set to 25 u, melted the middle of the stack at 5000 K, held it at 3200 K for 4.5 ps, cooled it to 1400 K in 9 ps and then to 100 K, and relaxed it. r²SCAN in our DFT code at 500 eV (PAW, Γ point, dipole correction) then relaxed it for up to 12 steps, towards 0.12 eV/Å. Atoms tagged 0 stayed where the potentials put them, and those tagged 2 moved as one body. The undoped stacks' and crystalline oxides' values were calculated beforehand in our DFT code, with the same PAW files. A threshold shift is the vacuum step of a blank, which is the same stack with a layer of HfO₂, less this stack's. The learned potential is poor for open 4f shells, so it melted La in place of Pr, and only the DFT relaxation tells the two apart. There Pr is trivalent, with its 4f electrons held in the core, so their levels are left out of the gap.", "check_against_measurements": "This method missed its check: for six elements, differences between mean shifts were 0.32 V off, where 0.25 was allowed and predicting no change gives 0.44. That supports a large change's direction, and not its size. The other quantities are unchecked. No measured shift was compared for Mo. No measured shift was compared for Pr.", "limits": "There is no silicon channel, gate metal or fixed charge, and the layer was put at the interface by hand. The potentials have no explicit long-range electrostatics. PET-MAD's energies favour large dipoles more than r²SCAN's do, so it probably exaggerates differences between layers. The slab's free faces can set its gap. The melt's height is fixed by an assumed volume for each oxide, which the added thickness mostly repeats.", "note": "This is one small glass. Its step scatters from glass to glass by 0.6 to 1.2 V, depending on the layer, so only the mean of many is a prediction. A state's shares are as our DFT code divides it among the atoms, and another division would give other shares.", "caution": "Some of these results are doubtful; see the notes after them.", "zero_of_the_shifts": "The blank only adds HfO₂ to HfO₂, which should shift nothing, yet its vacuum step lies 0.26 ± 0.05 V from that of the stack with no layer, for an unknown cause. So the zero of these shifts is unsure by about that much, and those from the blank were mostly more negative than the measured ones.", "threshold_shift_of_all_cells_V": {"mean": -0.447, "standard_error": 0.077, "cells": 127, "mean_from_the_stack_with_no_layer": -0.185}, "r2SCAN": {"vacuum_step_hafnia_less_silica_eV": -1.884, "slab_gap_eV": 2.492, "highest_filled_state_shares": {"O": 0.95, "Si": 0.02, "Hf": 0.0, "Pr": 0.03, "Mo": 0.0}, "lowest_empty_state_shares": {"O": 0.39, "Si": 0.0, "Hf": 0.03, "Pr": 0.02, "Mo": 0.56}, "threshold_shift_V": 0.908, "largest_force_left_eV_per_angstrom": 0.093, "dopants": {"Mo": {"effective_coordination_number": 4.25, "oxygen_bond_angstrom": 1.795, "share_of_its_oxygens_on_Si": 0.06, "share_of_its_oxygens_on_Hf": 0.44}, "Pr": {"effective_coordination_number": 5.96, "oxygen_bond_angstrom": 2.419, "share_of_its_oxygens_on_Si": 0.28, "share_of_its_oxygens_on_Hf": 0.28}}, "Si_O_Si_bridges": 45, "oxygens_on_one_Si": 6, "O_O_bonds": 0}, "structure_from_the_learned_potentials": {"cell_angstrom": [10.5, 10.5, 30.0], "elements": "O O O O O O Si O Si Si Si O O O O O Si Si Si O O O O O O Si Si Si O O O Si O O O O Si O O O O Si O O O O Si Si O O Si Si O O Si O O O O O Si Si Si Si O O O Si O O O Si O O Hf O O Hf O Hf O O O Hf O Hf O O O O Hf O Hf Hf Hf Hf O O O O O O Hf O O O Hf O Hf O O O O Hf O O Hf Hf O O O Hf O O Hf O Hf O O O Hf Hf O O O Hf Hf O O O O Hf O O O O Pr O Mo O Pr O Mo O Mo O O O O O O Pr O O O Pr Mo O O O", "tags": "10111001101101000101001001100010000101111001000010001111001111100101010121112212222122111221211121121122211112112222121221122112211122122111222111111111111111111111111111", "positions_angstrom": [[7.711, 2.64, 9.602], [5.072, 6.774, 6.338], [4.432, 7.004, 9.758], [8.017, 4.325, 11.563], [0.536, 8.13, 11.864], [7.881, 7.636, 6.0], [1.552, 8.604, 6.343], [6.428, 8.206, 10.748], [3.234, 5.86, 9.548], [4.148, 9.952, 6.175], [8.178, 0.269, 11.576], [0.296, 5.683, 12.756], [2.979, 3.093, 6.245], [4.43, 9.318, 12.049], [3.766, 5.393, 8.067], [9.77, 1.144, 8.432], [4.413, 2.364, 6.476], [5.979, 8.84, 12.137], [8.202, 1.289, 8.836], [3.505, 4.704, 10.666], [1.189, 4.68, 7.827], [5.832, 3.13, 6.168], [1.922, 10.286, 11.979], [2.469, 7.542, 7.207], [9.342, 5.638, 5.279], [9.974, 7.036, 12.499], [3.503, 0.129, 11.716], [9.357, 4.074, 5.726], [6.7, 7.83, 8.192], [0.802, 9.751, 7.206], [1.621, 6.281, 9.566], [0.252, 5.694, 8.688], [4.373, 0.968, 5.628], [9.897, 6.681, 7.687], [2.63, 5.498, 5.744], [6.988, 5.85, 9.733], [3.447, 0.871, 8.629], [7.859, 1.784, 12.033], [0.616, 9.811, 9.757], [5.643, 3.136, 11.283], [8.794, 6.842, 11.39], [7.42, 2.819, 6.448], [1.883, 1.278, 8.446], [3.742, 3.878, 13.185], [0.444, 3.66, 5.638], [4.423, 2.023, 8.065], [1.805, 4.212, 6.37], [0.62, 0.262, 8.446], [7.134, 9.91, 12.456], [3.784, 10.035, 7.768], [9.432, 7.019, 6.147], [6.34, 7.835, 6.614], [3.738, 0.57, 10.18], [9.657, 5.081, 9.674], [6.064, 7.185, 9.569], [1.429, 2.793, 14.614], [8.34, 2.939, 5.04], [7.462, 1.465, 7.381], [5.963, 7.824, 13.421], [3.942, 1.204, 12.778], [4.548, 4.211, 11.832], [8.361, 5.538, 10.558], [5.179, 6.408, 13.5], [3.541, 6.37, 6.793], [8.438, 3.956, 7.124], [7.918, 0.119, 9.948], [2.795, 9.296, 5.47], [7.256, 2.979, 11.128], [5.598, 9.187, 6.05], [9.72, 10.384, 11.931], [0.24, 7.899, 5.604], [0.569, 9.645, 11.354], [7.828, 3.182, 22.942], [3.412, 10.241, 19.402], [2.26, 6.758, 20.862], [8.986, 6.672, 19.225], [7.828, 10.183, 22.942], [3.99, 1.428, 23.439], [1.336, 4.752, 20.462], [1.324, 6.677, 24.534], [7.872, 1.43, 24.899], [10.356, 6.679, 23.14], [10.355, 3.179, 23.142], [8.088, 3.131, 20.739], [2.619, 4.928, 24.91], [1.325, 3.177, 24.535], [8.963, 1.388, 21.334], [2.843, 8.562, 17.674], [5.823, 9.892, 20.014], [7.872, 4.929, 24.897], [6.579, 3.176, 24.529], [3.63, 8.354, 21.218], [9.242, 4.928, 23.426], [2.565, 3.132, 20.898], [4.992, 5.108, 19.736], [7.679, 10.381, 20.705], [0.178, 1.428, 24.955], [5.976, 2.989, 15.574], [1.001, 8.471, 21.109], [5.432, 1.427, 24.96], [8.022, 9.6, 16.172], [3.744, 5.013, 21.37], [1.325, 10.176, 24.535], [0.178, 4.929, 24.956], [2.578, 6.681, 22.953], [6.032, 7.06, 19.91], [10.255, 5.082, 19.238], [9.152, 5.004, 21.268], [4.858, 1.279, 19.37], [10.354, 10.177, 23.143], [9.54, 3.645, 15.912], [1.319, 1.654, 20.82], [5.103, 10.177, 23.147], [6.578, 6.676, 24.528], [2.619, 1.431, 24.911], [5.431, 8.426, 24.96], [4.551, 8.421, 19.328], [9.242, 1.428, 23.427], [9.14, 3.502, 19.107], [2.577, 3.182, 22.952], [7.829, 6.681, 22.942], [7.764, 6.569, 20.821], [3.605, 6.56, 19.328], [2.62, 8.43, 24.908], [3.991, 8.427, 23.437], [8.682, 8.434, 21.233], [10.127, 8.594, 19.418], [5.432, 4.927, 24.96], [7.871, 8.429, 24.896], [5.41, 10.374, 15.268], [2.05, 10.299, 20.914], [2.164, 0.076, 17.63], [0.177, 8.426, 24.957], [5.103, 3.177, 23.147], [6.676, 4.701, 20.703], [6.579, 10.176, 24.529], [9.242, 8.427, 23.426], [8.599, 9.852, 19.099], [6.418, 0.973, 17.752], [2.246, 10.229, 15.582], [5.103, 6.676, 23.145], [3.99, 4.927, 23.438], [2.577, 10.184, 22.952], [5.74, 4.823, 17.788], [5.539, 8.679, 17.401], [0.896, 10.146, 19.195], [3.748, 8.469, 15.364], [3.765, 1.258, 17.512], [0.031, 2.286, 15.656], [6.651, 1.803, 20.257], [3.683, 1.779, 14.846], [0.733, 5.325, 17.347], [1.586, 6.938, 17.197], [9.347, 7.684, 13.822], [5.256, 4.443, 16.122], [9.636, 1.031, 14.821], [3.587, 3.979, 16.034], [0.756, 1.576, 17.153], [3.189, 6.366, 16.668], [5.722, 5.798, 14.949], [5.488, 5.52, 12.219], [10.18, 9.19, 15.142], [3.848, 1.407, 21.284], [1.342, 7.366, 15.401], [4.078, 3.248, 19.456], [1.878, 5.144, 14.123], [6.449, 10.086, 16.693], [3.623, 6.742, 13.743], [0.163, 8.369, 17.348], [1.057, 6.96, 19.162]]}, "structure_after_r2SCAN": {"cell_angstrom": [10.5, 10.5, 30.0], "elements": "O O O O O O Si O Si Si Si O O O O O Si Si Si O O O O O O Si Si Si O O O Si O O O O Si O O O O Si O O O O Si Si O O Si Si O O Si O O O O O Si Si Si Si O O O Si O O O Si O O Hf O O Hf O Hf O O O Hf O Hf O O O O Hf O Hf Hf Hf Hf O O O O O O Hf O O O Hf O Hf O O O O Hf O O Hf Hf O O O Hf O O Hf O Hf O O O Hf Hf O O O Hf Hf O O O O Hf O O O O Pr O Mo O Pr O Mo O Mo O O O O O O Pr O O O Pr Mo O O O", "tags": "10111001101101000101001001100010000101111001000010001111001111100101010121112212222122111221211121121122211112112222121221122112211122122111222111111111111111111111111111", "positions_angstrom": [[7.7, 2.651, 9.597], [5.072, 6.774, 6.338], [4.432, 7.049, 9.731], [8.057, 4.362, 11.579], [0.537, 8.169, 11.859], [7.881, 7.636, 6.0], [1.552, 8.604, 6.343], [6.376, 8.312, 10.746], [3.246, 5.892, 9.543], [4.148, 9.952, 6.175], [8.211, 0.336, 11.573], [0.281, 5.828, 12.977], [2.979, 3.093, 6.245], [4.454, 9.456, 12.16], [3.766, 5.393, 8.067], [9.77, 1.144, 8.432], [4.413, 2.364, 6.476], [5.997, 8.953, 12.154], [8.202, 1.289, 8.836], [3.543, 4.764, 10.679], [1.189, 4.68, 7.827], [5.832, 3.13, 6.168], [1.929, 10.316, 11.973], [2.469, 7.542, 7.207], [9.342, 5.638, 5.279], [9.967, 7.156, 12.614], [3.493, 0.23, 11.74], [9.357, 4.074, 5.726], [6.7, 7.83, 8.192], [0.802, 9.751, 7.206], [1.63, 6.288, 9.552], [0.252, 5.694, 8.688], [4.373, 0.968, 5.628], [9.897, 6.681, 7.687], [2.63, 5.498, 5.744], [7.009, 5.934, 9.808], [3.447, 0.871, 8.629], [7.891, 1.847, 12.024], [0.622, 9.808, 9.749], [5.673, 3.241, 11.333], [8.789, 6.889, 11.508], [7.42, 2.819, 6.448], [1.883, 1.278, 8.446], [3.783, 4.053, 13.24], [0.444, 3.66, 5.638], [4.423, 2.023, 8.065], [1.805, 4.212, 6.37], [0.62, 0.262, 8.446], [7.163, 10.004, 12.462], [3.784, 10.035, 7.768], [9.432, 7.019, 6.147], [6.34, 7.835, 6.614], [3.754, 0.57, 10.178], [9.662, 5.154, 9.718], [6.063, 7.243, 9.592], [1.515, 3.148, 14.808], [8.34, 2.939, 5.04], [7.462, 1.465, 7.381], [6.052, 7.956, 13.446], [3.846, 1.376, 12.749], [4.582, 4.334, 11.866], [8.384, 5.616, 10.625], [5.291, 6.534, 13.549], [3.541, 6.37, 6.793], [8.438, 3.956, 7.124], [7.923, 0.136, 9.956], [2.795, 9.296, 5.47], [7.277, 3.038, 11.125], [5.598, 9.187, 6.05], [9.752, 10.452, 11.916], [0.24, 7.899, 5.604], [0.584, 9.678, 11.347], [7.881, 3.597, 22.918], [3.501, 10.62, 19.343], [2.339, 7.147, 20.83], [9.061, 7.087, 19.209], [7.881, 10.598, 22.919], [4.043, 1.844, 23.415], [1.402, 5.149, 20.436], [1.377, 7.093, 24.51], [7.925, 1.846, 24.876], [10.409, 7.095, 23.117], [10.408, 3.594, 23.119], [8.128, 3.542, 20.701], [2.672, 5.343, 24.887], [1.378, 3.593, 24.511], [9.008, 1.816, 21.316], [2.92, 8.919, 17.613], [5.897, 10.285, 20.002], [7.924, 5.345, 24.874], [6.632, 3.592, 24.505], [3.706, 8.764, 21.188], [9.295, 5.344, 23.403], [2.627, 3.53, 20.871], [5.072, 5.497, 19.69], [7.747, 10.798, 20.672], [0.231, 1.843, 24.931], [6.068, 3.081, 15.592], [1.079, 8.849, 21.1], [5.485, 1.842, 24.936], [8.081, 10.02, 16.112], [3.821, 5.413, 21.342], [1.378, 10.592, 24.511], [0.23, 5.344, 24.933], [2.631, 7.096, 22.929], [6.115, 7.45, 19.867], [10.31, 5.485, 19.211], [9.214, 5.42, 21.246], [4.902, 1.68, 19.313], [10.407, 10.593, 23.12], [9.433, 3.801, 15.929], [1.403, 2.038, 20.808], [5.156, 10.593, 23.124], [6.631, 7.092, 24.504], [2.672, 1.846, 24.888], [5.484, 8.842, 24.936], [4.647, 8.812, 19.298], [9.295, 1.844, 23.403], [9.187, 3.921, 19.082], [2.63, 3.598, 22.928], [7.882, 7.097, 22.918], [7.832, 6.98, 20.797], [3.696, 6.956, 19.307], [2.672, 8.845, 24.885], [4.044, 8.843, 23.414], [8.752, 8.848, 21.213], [10.201, 8.996, 19.404], [5.484, 5.343, 24.936], [7.924, 8.844, 24.873], [5.399, 10.662, 15.215], [2.157, 10.683, 20.878], [2.2, 0.401, 17.565], [0.23, 8.842, 24.933], [5.156, 3.593, 23.124], [6.728, 5.121, 20.711], [6.632, 10.592, 24.505], [9.295, 8.843, 23.403], [8.692, 10.275, 19.086], [6.389, 1.279, 17.711], [2.309, 10.575, 15.518], [5.156, 7.092, 23.122], [4.043, 5.343, 23.415], [2.63, 10.599, 22.929], [5.916, 5.04, 17.812], [5.627, 8.989, 17.348], [0.992, 10.514, 19.194], [3.789, 8.769, 15.321], [3.729, 1.667, 17.46], [0.012, 2.525, 15.625], [6.712, 2.215, 20.177], [3.736, 2.08, 14.829], [0.704, 5.732, 17.3], [1.617, 7.322, 17.161], [9.353, 7.945, 13.864], [5.466, 4.595, 16.137], [9.765, 1.31, 14.601], [3.765, 4.311, 16.032], [0.598, 1.698, 17.118], [3.196, 6.684, 16.671], [5.954, 5.886, 14.922], [5.502, 5.666, 12.229], [10.222, 9.518, 15.106], [3.92, 1.801, 21.256], [1.419, 7.759, 15.346], [4.129, 3.64, 19.433], [1.982, 5.414, 14.273], [6.478, 10.417, 16.621], [3.759, 6.898, 13.878], [0.243, 8.787, 17.32], [1.144, 7.349, 19.129]]}, "notes_on_the_results": {"known_limit": "Where our DFT code holds a lanthanide's 4f shell in the core, it uses pslibrary's PAW files with an added f projector. That projector was set by agreement with VASP, so a repeat in VASP isn't wholly independent. "}, "run_times": ["melt and quench of 2 cells with the learned potential PET-MAD, 64 runs (170 atoms): 4,188 to 8,327 s each on 4 vCPUs (AMD EPYC).", "r²SCAN relaxation in our DFT code, 128 runs (170 atoms): 178 to 1,289 s each on 16 vCPUs (AMD EPYC, Intel Xeon).", "HSE06 single point in our DFT code, 4 runs (170 atoms): 519 to 1,327 s each on 16 vCPUs (AMD EPYC, Intel Xeon)."]}